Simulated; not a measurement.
{"property": "how strain changes a point defect's energies", "host": "fcc Pt", "formula": "Pt", "defect": "Pd on a site of Pt", "symbol": "Pd_Pt", "method": "Plane-wave PAW DFT, in a supercell of 108 sites with 6×6×6 k-points, Methfessel–Paxton smearing of 0.2 eV and the defect's own symmetry, at 0 K and without vibrations, dispersion or spin–orbit coupling. It started on that site and was rattled and relaxed, and no other site was searched. PBEsol relaxed the atoms to 0.005 eV/Å without strain, and to 0.01 at each strain of the series. r²SCAN and RPBE each moved the atoms again, without strain. Each method has its own lattice and elastic constants, and its cutoff's middle is 390 eV in PBEsol, 570 eV in r²SCAN and 390 eV in RPBE. Each relaxed cell was searched for lower electronic states of that symmetry. A strained one starts from the unstrained structure and magnetic order, so another form may come lower under strain. Dipoles come from the stress less the perfect supercell's, averaged over the defect's own symmetry.", "known_error": "On about 4×4×4 k-points the main method (PBEsol, or RPBE in Fe, Co and Ni) missed 63 measured volumes of solutes and vacancies in elemental metals by just over 25% of their mean size on average, with every clear sign right, which narrowly fails a mark that was set beforehand. It was worst in iron and for both vacancies that were checked, whose contractions came out about twice the measured ones. No compound was checked. The series' departures from straight lines depend on the k-mesh, and are unsure.", "definitions": "Strain and stress are positive in tension. The conventional cell's a lies along x and its b in the plane of x and y, and tensors are listed as xx, yy, zz, yz, xz and xy. The elastic dipole is minus the formation energy's slope in the strain, with the atoms' chemical potentials fixed. The relaxation volume is that energy's slope in the pressure, where 1 Å³ is 6.24 meV/GPa. It's the crystal's change of volume at a fixed number of sites. An atom's listed neighbours are only its nearest, and may leave out bonds that are over about a tenth longer. Under biaxial strain the crystal is a film on the named plane with a free face, and under uniaxial stress a bar along the named direction with free sides, both by linear elasticity.", "notes": ["r²SCAN has no value for the defect, since the perfect supercell fell into another electronic state."], "host_crystal": {"space_group": "Fm-3m", "a_b_c_Å": {"PBEsol": [3.918, 3.918, 3.918], "r²SCAN": [3.94, 3.94, 3.94], "RPBE": [3.992, 3.992, 3.992]}, "volume_per_atom_Å3": {"PBEsol": 15.03, "r²SCAN": 15.29, "RPBE": 15.91}, "bulk_modulus_GPa": {"PBEsol": 288, "r²SCAN": 272, "RPBE": 231}, "elastic_constants_in_PBEsol_GPa": {"C11": 359, "C12": 253, "C44": 76}}, "structure_in_PBEsol": {"point_group_within_0.04_Å": "m-3m", "in_words": "One Pd has 12 Pt at 2.77 Å, and lies on a site of Pt, which in the perfect crystal has 12 neighbours at a mean 2.77 Å.", "nearest_atoms_Å": ["Pd 0.00 0.00 0.00", "Pt 1.96 1.96 0.00", "Pt 1.96 0.00 1.96", "Pt 1.96 0.00 -1.96", "Pt -1.96 1.96 0.00", "Pt -1.96 -1.96 0.00", "Pt 0.00 -1.96 -1.96", "Pt -1.96 0.00 1.96", "Pt 0.00 1.96 1.96", "Pt 0.00 -1.96 1.96", "Pt 1.96 -1.96 0.00", "Pt -1.96 0.00 -1.96", "Pt 0.00 1.96 -1.96"]}, "Bader_charges_and_volumes_in_PBEsol": "Pd +0.14 e and 13.4 Å³", "elastic_dipole_eV": {"PBEsol": [-1.1, -1.1, -1.1, 0.0, 0.0, 0.0], "RPBE": [-0.6, -0.6, -0.6, 0.0, 0.0, 0.0]}, "relaxation_volume_Å3": {"PBEsol": -0.6, "RPBE": -0.4}, "slopes_of_the_formation_energy": {"meV_per_%_of_biaxial_strain": {"(1 1 1)": {"PBEsol": 9, "RPBE": 4}}, "meV_per_%_of_strain_under_uniaxial_stress": {"[1 0 0]": {"PBEsol": 2, "RPBE": 1}}}, "agreement_of_the_methods": "Each of the defect's volumes and slopes has 2 methods. Of the 1 that aren't close to zero, they agree on every sign, and their range is a median 52% of the largest size.", "series_in_PBEsol": {"hydrostatic_pressure": {"volume_change_%": [-1.5, 0.0, 1.5], "pressure_GPa": [4.5, 0.0, -4.13], "defect": {"change_in_formation_energy_meV": [-18, 0, 16], "mean_distance_from_Pd_to_its_12_nearest_Pt_Å": [2.753, 2.767, 2.781]}}, "biaxial_strain_on_(1 1 1)": {"strain_%": [-2.0, -1.0, 0.0, 1.0, 2.0], "stress_GPa": [-8.05, -3.65, 0.0, 3.17, 6.1], "volume_change_per_unit_strain": 0.78, "defect": {"change_in_formation_energy_meV": [-20, -9, 0, 9, 16], "mean_distance_from_Pd_to_its_12_nearest_Pt_Å": [2.752, 2.76, 2.767, 2.774, 2.782]}}, "uniaxial_stress_along_[1 0 0]": {"strain_%": [-1.0, 0.0, 1.0], "stress_GPa": [-1.44, 0.0, 1.56], "volume_change_per_unit_strain": 0.17, "defect": {"change_in_formation_energy_meV": [-2, 0, 2], "mean_distance_from_Pd_to_its_12_nearest_Pt_Å": [2.766, 2.767, 2.769]}}}, "run_times": ["PBEsol relaxation, in the DFT code (108 atoms): 42 s on 32 vCPUs (AMD EPYC).", "PBEsol relaxation and search for lower states of the perfect supercell, in the DFT code (108 atoms): 134 s on 32 vCPUs (AMD EPYC).", "PBEsol relaxation and search for lower states, in the DFT code (108 atoms): 492 s on 32 vCPUs (AMD EPYC).", "PBEsol relaxations and searches for lower states under strain of the perfect supercell, in the DFT code, 3 runs (108 atoms): 250 to 913 s each on 32 vCPUs (AMD EPYC).", "PBEsol relaxations and searches for lower states under strain, in the DFT code, 3 runs (108 atoms): 419 to 1,628 s each on 32 vCPUs (AMD EPYC).", "r²SCAN relaxation and search for lower states of the perfect supercell, in the DFT code (108 atoms): 487 s on 32 vCPUs (Intel Xeon).", "r²SCAN relaxation and search for lower states, in the DFT code (108 atoms): 1,139 s on 32 vCPUs (AMD EPYC).", "RPBE relaxation and search for lower states of the perfect supercell, in the DFT code (108 atoms): 155 s on 32 vCPUs (AMD EPYC).", "RPBE relaxation and search for lower states, in the DFT code (108 atoms): 1,711 s on 32 vCPUs (AMD EPYC)."]}